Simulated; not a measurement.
{"formula": "SrTa4O11", "space_group": "P6_322", "property": "core-level shift in X-ray photoemission", "of": {"line": "Ta 4f", "reference": "tantalum, in space group 229"}, "method": {"name": "r²SCAN without spin–orbit coupling, with a core electron taken out of one atom in a supercell of 96 atoms, and the valence electrons relaxed (ΔSCF). Our own script subtracts the reference crystal's result", "program": "VASP 6.6.1, with our DFT code and pydefect 0.10.1 for a charged supercell's images", "known_error": "In our tests on 16 lines of oxides with a gap, 11 shifts were 0.4 to 1.5 eV above the measured ones, by 1.1 on average, and the others, which were Ti's and those of the narrow-gap Bi₂O₂Se, were up to 0.8 below them."}, "notes": ["The hole leaves the supercell charged. The screening part includes a correction of +0.40 eV for its periodic images, with the electrons' permittivity of 4.7 to 5.0 that our DFT code gives in r²SCAN.", "Counted from the valence band's top, as the known error's measurements of such crystals are too, a shift tells as much of that top as of the atom's charge. Counted from the Fermi level, as most spectra are, the line would lie higher by up to that top's real distance from the conduction band. The top is r²SCAN's, whose error differs between kinds of state, so a small shift between two crystals with unlike tops may be the functional's.", "The sites of Ta are numbered as the structure lists them, and a value without a site is the mean over its atoms.", "A positive shift is a higher binding energy than the reference's. The initial-state part is from the level's depth in the ground state, and the screening part is positive where the hole is screened less well than in the reference. Satellites, vibrations and surfaces are left out.", "The level's depth is from the crystal's own cell, and the screening part from two runs of the supercell with the same settings, with the hole and without. There the hole's atom is a species of its own, and the others may have softer PAW files.", "The reference was calculated at its measured structure.", "The remaining notes are on the crystal's structure and ground state.", "In a wide-gap oxide of Ti, V, Nb, Ta, Mo or W, the gap in r²SCAN is typically 0 to 15% below the measured edge of absorption, by our tests.", "With spin–orbit coupling a gap in r²SCAN is usually too narrow, so it needn't be nearer the real one than the gap without."], "values": {"binding_energy_from_the_valence_band_top_eV": 23.52, "binding_energy_shift_eV": 1.92, "initial_state_part_eV": 0.17, "screening_part_eV": 1.75, "binding_energy_from_the_valence_band_top_by_site_eV": {"Ta1": 23.37, "Ta2": 23.57}, "binding_energy_shift_by_site_eV": {"Ta1": 1.77, "Ta2": 1.96}, "initial_state_part_by_site_eV": {"Ta1": 0.0, "Ta2": 0.22}, "screening_part_by_site_eV": {"Ta1": 1.77, "Ta2": 1.74}, "counted_from": "the valence band's top", "reference_counted_from": "the Fermi level"}, "structure": {"cell": {"a": 6.263, "c": 12.356}, "sites": [["Sr", "2c", "1/3", "2/3", 0.25], ["Ta", "2d", "1/3", "2/3", 0.75], ["Ta", "6g", 0.6433, 0, 0], ["O", "4f", "1/3", "2/3", 0.0342], ["O", "6g", 0.2448, 0, 0], ["O", "12i", 0.0624, 0.4343, 0.6542]], "relaxed_in": "r²SCAN", "starting_structure": "a measured one from the Crystallography Open Database"}, "ground_state": {"method": "r²SCAN", "program": "our DFT code", "energy_above_hull_meV_per_atom": 0, "magnetic_order": "none"}, "run_times": {"this_property": ["Our DFT code, r²SCAN DFPT permittivity and Born charges with their ground state (32 atoms, 32 k-points, 32-point k-mesh for the field's response in a reduced basis): 1.9 min on 16 vCPUs (AMD EPYC).", "pydefect, image-charge correction: 2 s on 4 vCPUs (AMD EPYC).", "Its runs, timed or not, include those on its reference."]}}